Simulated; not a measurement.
{"formula": "CsMoO2F3", "space_group": "Imma", "property": "relaxed structure and formation energy", "method": {"name": "r²SCAN", "program": "dft", "known_error": "On oxides and halides in our tests, it missed measured formation enthalpies by 0.07 eV per atom and volumes by 1% on average. Its competing phases and elements may have used one too. Put on one zero, their energies agreed within 0.13 meV per atom in nine of ten, but about one magnetic run in fifty ended in another state."}, "notes": ["The hull is built from a list of measured and predicted phases of these elements, in the same method. Most of those were relaxed by a learned potential and then loosely by DFT, which in a few left the potential's cell as it was.", "In our tests the cohesive energies of 22 transition metals missed by 0.4 eV per atom on average, and a compound carries its elements' errors in proportion.", "A label such as F1 counts that element's sites, in the structure's order.", "The formation energy is relative to bcc Cs, bcc Mo, O₂ molecules and F₂ molecules.", "Our list of phases has no other structure of this formula, so none was compared.", "In a wide-gap oxide of Ti, V, Nb, Ta, Mo or W, the gap in r²SCAN is typically 0 to 15% below the measured edge of absorption, by our tests."], "caution": "Some of these results are doubtful; see the notes after them.", "structure": {"cell": {"a": 5.615, "b": 6.411, "c": 14.268}, "sites": [["Cs", "4e", 0, 0.25, 0.6299], ["Mo", "4e", 0, 0.25, 0.135], ["O", "8i", 0.2355, 0.25, 0.0605], ["F", "4c", 0.25, 0.25, 0.25], ["F", "8h", 0, 0.0394, 0.8333]], "relaxed_in": "r²SCAN", "before_relaxation": {"source": "a measured one from the Crystallography Open Database", "space_group": "Imma", "cell": {"a": 5.492, "b": 6.457, "c": 14.124}, "sites": [["Cs", "4e", 0, 0.25, 0.6308], ["Mo", "4e", 0, 0.25, 0.1364], ["O", "8i", 0.241, 0.25, 0.063], ["F", "4c", 0.25, 0.25, 0.25], ["F", "8h", 0, 0.037, 0.839]]}}, "values": {"formation_energy_eV_per_atom": -2.708, "energy_above_hull_meV_per_atom": 0, "cohesive_energy_eV_per_atom": 4.8, "band_gap_eV": 3.93, "gap_is_direct": false, "least_direct_gap_eV": 3.95, "density_g_per_cm3": 4.11, "volume_Å3_per_atom": 18.34, "magnetic_order": "none", "dimensions_of_bonding": 3, "is_polar": false, "nearest_neighbours_Å": {"Mo–O": 1.7, "Mo–F": 1.91, "Cs–O": 3.1}, "neighbours": {"Cs": "6 O (2 at 3.10 and 4 at 3.67 Å) and 6 F (4 at 3.16 and 2 at 3.20 Å) [4 more F at 3.90 Å]", "Mo": "2 O at 1.70 Å (102° apart) and 4 F (2 at 1.91 and 2 at 2.16 Å) [MoO₂F₄ octahedron, uneven bonds, angles 80 to 102°]", "O": "1 Mo at 1.70 Å and 3 Cs (1 at 3.10 and 2 at 3.67 Å)", "F1": "2 Mo at 2.16 Å (180° apart)", "F2": "1 Mo at 1.91 Å and 3 Cs (2 at 3.16 and 1 at 3.20 Å)"}, "lowest_mixture_of_other_formulas": [{"formula": "Cs2MoO2F4", "space_group": "Cmc2_1", "share_of_atoms": 0.643, "formation_energy_eV_per_atom": -2.807, "structure_is_by_analogy": true}, {"formula": "MoO2F2", "space_group": "Cmcm", "share_of_atoms": 0.357, "formation_energy_eV_per_atom": -2.424, "structure_is_from": "Alexandria"}], "energy_above_that_mixture_meV_per_atom": -38}, "measured": ["Measured at an unlisted temperature: a = 5.492 Å, b = 6.457 Å and c = 14.124 Å (Mattes et al., Zeitschrift für anorganische und allgemeine Chemie 389, 177, 1972; COD 1531785). The relaxed volume is 2.5% larger. In the measured cell, the relaxed fractional coordinates put every atom within 0.09 Å of its measured place.", "Measured on CsMoO2F3 (phase not stated): density 4.19 g/cm³ (powder, direct density measurement).", "Measured on CsMoO2F3 (phase not stated): density 4.21 g/cm³ (X-ray density, powder X-ray diffraction).", "Measured: volume 17.89 Å³/atom (diffraction)."], "notes_on_the_results": {"notes": ["A learned potential took the relaxation's first steps, and DFT finished it. Its relaxation looked for no distortion of lower symmetry, except any that an order of spins or orbitals brings. A separate calculation of its harmonic phonons, in the same method, gave an imaginary mode. That may mean that the crystal would distort at 0 K. These values are for the structure as given.", "Through its 2 O and 4 F, Mo shares corners with 2 Mo (Mo–F–Mo 180°). That count leaves out Cs.", "The relaxed crystal is itself among the listed phases, one from the Materials Project, and the Materials Project or the COD lists a sample in its space group.", "No moments survive from a start with parallel spins.", "The band gap is indirect, from the zone-boundary point k = (0, 0, 1) to the zone-boundary point k = (0, 0.5, 0.5). The least direct gap lies at the zone-boundary point k = (0, 0.5, 0.5). Here k is in the reciprocal axes of the conventional cell."]}, "run_times": {"relaxation_and_ground_state": ["r²SCAN single point, 2 runs (14 atoms): 10 s (32 k-points, spin-polarised) and 12 s (147 k-points) on 4 vCPUs (AMD EPYC).", "r²SCAN relaxation (14 atoms, 32 k-points, 6 steps): 8 s on 4 vCPUs (AMD EPYC).", "r²SCAN single point with band energies (14 atoms, 32 k-points, bands at 62 k-points): 6 s on 16 vCPUs (AMD EPYC).", "r²SCAN single point with band energies, 2 runs (14 atoms, 32 k-points): 6 s (bands at 10 k-points) and 11 s (bands at 18 k-points) on 4 vCPUs (AMD EPYC).", "Together these used 4.7 vCPU-minutes."]}}